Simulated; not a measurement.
{"formula": "LuAsO4", "space_group": "I4_1/amd", "property": "infrared spectrum", "method": {"name": "r²SCAN, from the harmonic vibrations at Γ and the Born charges", "program": "dft", "known_error": "In our tests of r²SCAN on 200 measured infrared and Raman lines of 41 crystals, half of the frequencies were within 1.6% and nine in ten within 7%, soft ones worst, but no intensity was compared with a measurement."}, "notes": ["By symmetry, the optical modes are 2A1g + 4B1g + B2g + 5Eg, seen in Raman spectra alone; 3A2u + 4Eu, seen in infrared spectra alone; and A1u + A2g + B1u + 2B2u, seen in neither.", "Only a few kinds of bond are examined in naming a mode's motion, so it may also stretch others.", "The lines are at their harmonic, transverse frequencies. Stability away from Γ wasn't calculated. Intensities are areas, averaged over directions and for a mole of the formula as it's written. A relative one has the largest as 100, and is null where symmetry forbids the line. Brackets give the direction of the field that is absorbed. Only the main shares of the kinetic energy are given.", "The remaining notes are on the crystal's structure and ground state.", "The gap in r²SCAN is typically 20 to 30% too narrow, by our tests."], "structure": {"origin_choice": 2, "cell": {"a": 6.958, "c": 6.234}, "sites": [["Lu", "4a", 0, 0.75, 0.125], ["As", "4b", 0, 0.25, 0.375], ["O", "16h", 0, 0.067, 0.1976]], "relaxed_in": "r²SCAN", "starting_structure": "a measured one from the Crystallography Open Database"}, "values": {"infrared_active_lines": 7, "strongest_line_cm-1": 794, "its_intensity_km_per_mol": 1612, "total_intensity_km_per_mol": 3816, "highest_polar_longitudinal_frequency_cm-1": 941, "lines": [{"frequency_cm-1": 94, "symmetry": "B1u", "relative_intensity": null, "raman_active": false, "kinetic_energy": "O 100%", "motion": "turns AsO₄ groups"}, {"frequency_cm-1": 114, "symmetry": "Eg", "relative_intensity": null, "raman_active": true, "kinetic_energy": "Lu 63%, As 27%"}, {"frequency_cm-1": 126, "symmetry": "B1g", "relative_intensity": null, "raman_active": true, "kinetic_energy": "Lu 93%"}, {"frequency_cm-1": 155, "symmetry": "Eg", "relative_intensity": null, "raman_active": true, "kinetic_energy": "O 68%, Lu 22%"}, {"frequency_cm-1": 179, "symmetry": "Eu (⊥ c)", "relative_intensity": 20, "raman_active": false, "kinetic_energy": "Lu 43%, O 29%, As 28%"}, {"frequency_cm-1": 208, "symmetry": "A2g", "relative_intensity": null, "raman_active": false, "kinetic_energy": "O 100%", "motion": "turns AsO₄ groups"}, {"frequency_cm-1": 222, "symmetry": "A2u (∥ c)", "relative_intensity": 23, "raman_active": false, "kinetic_energy": "Lu 43%, O 39%, As 19%", "motion": "stretches Lu–O"}, {"frequency_cm-1": 225, "symmetry": "B2g", "relative_intensity": null, "raman_active": true, "kinetic_energy": "O 100%", "motion": "bends AsO₄ groups"}, {"frequency_cm-1": 245, "symmetry": "Eg", "relative_intensity": null, "raman_active": true, "kinetic_energy": "O 51%, As 35%", "motion": "stretches Lu–O"}, {"frequency_cm-1": 250, "symmetry": "B1g", "relative_intensity": null, "raman_active": true, "kinetic_energy": "As 58%, O 36%", "motion": "shifts AsO₄ groups"}, {"frequency_cm-1": 309, "symmetry": "Eu (⊥ c)", "relative_intensity": 2, "raman_active": false, "kinetic_energy": "O 82%, As 17%", "motion": "turns AsO₄ groups"}, {"frequency_cm-1": 329, "symmetry": "Eu (⊥ c)", "relative_intensity": 27, "raman_active": false, "kinetic_energy": "O 87%", "motion": "bends AsO₄ groups"}, {"frequency_cm-1": 344, "symmetry": "A1u", "relative_intensity": null, "raman_active": false, "kinetic_energy": "O 100%", "motion": "bends AsO₄ groups"}, {"frequency_cm-1": 402, "symmetry": "A1g", "relative_intensity": null, "raman_active": true, "kinetic_energy": "O 100%", "motion": "bends AsO₄ groups"}, {"frequency_cm-1": 431, "symmetry": "Eg", "relative_intensity": null, "raman_active": true, "kinetic_energy": "O 87%", "motion": "bends AsO₄ groups"}, {"frequency_cm-1": 448, "symmetry": "A2u (∥ c)", "relative_intensity": 24, "raman_active": false, "kinetic_energy": "O 60%, As 39%", "motion": "bends AsO₄ groups"}, {"frequency_cm-1": 492, "symmetry": "B2u", "relative_intensity": null, "raman_active": false, "kinetic_energy": "O 100%", "motion": "bends AsO₄ groups"}, {"frequency_cm-1": 508, "symmetry": "B1g", "relative_intensity": null, "raman_active": true, "kinetic_energy": "O 78%, As 21%", "motion": "bends AsO₄ groups"}, {"frequency_cm-1": 794, "symmetry": "Eu (⊥ c)", "relative_intensity": 100, "raman_active": false, "kinetic_energy": "O 82%, As 18%", "motion": "stretches As–O antisymmetrically"}, {"frequency_cm-1": 830, "symmetry": "Eg", "relative_intensity": null, "raman_active": true, "kinetic_energy": "O 84%, As 16%", "motion": "stretches As–O antisymmetrically"}, {"frequency_cm-1": 860, "symmetry": "A2u (∥ c)", "relative_intensity": 41, "raman_active": false, "kinetic_energy": "O 81%, As 19%", "motion": "stretches As–O antisymmetrically"}, {"frequency_cm-1": 878, "symmetry": "B2u", "relative_intensity": null, "raman_active": false, "kinetic_energy": "O 100%", "motion": "stretches As–O symmetrically"}, {"frequency_cm-1": 887, "symmetry": "B1g", "relative_intensity": null, "raman_active": true, "kinetic_energy": "O 84%, As 16%", "motion": "stretches As–O antisymmetrically"}, {"frequency_cm-1": 895, "symmetry": "A1g", "relative_intensity": null, "raman_active": true, "kinetic_energy": "O 100%", "motion": "stretches As–O symmetrically"}]}, "measured": ["The measured highest Raman-active phonon that isn't an LO mode is 905 cm⁻¹, the highest Raman-active mode, at room temperature, by Raman scattering, on a single crystal (Barros de Oliveira, thesis, 2012).", "A measured frequency includes anharmonicity, which a harmonic one leaves out, and a mode that the measurement doesn't see can lie higher."], "ground_state": {"method": "r²SCAN", "program": "dft", "energy_above_hull_meV_per_atom": 0, "magnetic_order": "none"}, "notes_on_the_results": {"notes": ["The Born charges, as means over directions and each element's atoms, are 3.98 for Lu, 3.63 for As and −1.90 for O. A line's dipole needn't follow from the mean Born charges, since their principal values run from −2.83 to −1.07 for O."]}, "run_times": {"this_property": ["r²SCAN DFPT Γ-point phonons, permittivity and Born charges with their ground state (12 atoms, 4×4×4 k-mesh, further k-points of its own for the field's response): 53 s on 4 vCPUs (Intel Xeon Platinum 8488C)."]}}